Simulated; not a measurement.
{"formula": "Ge4TeSe3", "space_group": "Pmn2_1", "property": "orbital make-up of the electronic states", "method": {"name": "r²SCAN+rVV10, with Löwdin's projections of the states", "program": "our DFT code", "known_error": "In our tests on 61 crystals, our DFT code and VASP agreed within 0.05 eV on a centre and 1 point on a share nine times in ten, but another choice of orbitals often changes a share by 10 to 60% of itself, and typically moves a centre by 0.1 eV, or by 0.3 for an early metal's d and 0.7 for a metal's p."}, "notes": ["Our DFT code projects the states on free atoms' orbitals, made orthogonal by Löwdin's method, and our own script averages over energy, so counts and shares are approximate.", "A shell's centre is the mean energy of the middle 80% of its filled states, over all its element's atoms, and its marks are the means around their 10% and 90% points. Its count includes its share of the bonds, so a formally empty shell has one too.", "Energies are from the valence-band top, and states are counted down to −17 eV. A shell may have gaps between its marks, so its centre is a mean and needn't be a level. Weight in a distant band can pull a mark far out, and the centre too.", "The shares of the highest filled and the lowest empty state are means over any states that are degenerate with them. Those within 0.3 eV can differ, since a flatter band nearby can outweigh that state.", "The rest of the states lies in shells that aren't named, such as most elements' outer s, or in no orbital, as between the atoms.", "These states are calculated without spin–orbit coupling, which would split Se 4p and Te 5p.", "The remaining notes are on the crystal's structure and ground state.", "Without spin–orbit coupling, a narrow gap in r²SCAN+rVV10 of a compound of Sb, Te, Hg or Tl can be too wide as well as too narrow."], "values": {"filled_shells": {"Ge 4s": {"electrons_per_atom": 1.9, "centre_eV": -7.25, "lower_mark_eV": -11.0, "upper_mark_eV": -1.2}, "Ge 4p": {"electrons_per_atom": 2.0, "centre_eV": null, "lower_mark_eV": null, "upper_mark_eV": -1.3}, "Te 5s": {"electrons_per_atom": 1.7, "centre_eV": -11.53, "lower_mark_eV": -12.3, "upper_mark_eV": -6.3}, "Te 5p": {"electrons_per_atom": 4.1, "centre_eV": -3.26, "lower_mark_eV": -7.7, "upper_mark_eV": -0.7}, "Se 4p": {"electrons_per_atom": 4.3, "centre_eV": -3.47, "lower_mark_eV": -7.4, "upper_mark_eV": -1.2}}, "shares_within_0.3_eV_of_the_valence_band_top_percent": {"Se 4p": 29, "Te 5p": 25, "Ge 4s": 24, "Ge 4p": 18, "Te 5s": 1, "the rest": 4}, "shares_within_0.3_eV_of_the_conduction_band_bottom_percent": {"Ge 4p": 70, "Se 4p": 8, "Te 5p": 3, "Ge 4s": 3, "Te 5s": 1, "the rest": 15}, "shares_of_the_highest_filled_state_percent": {"Se 4p": 39, "Ge 4s": 28, "Te 5p": 25, "Ge 4p": 6, "the rest": 2}, "shares_of_the_lowest_empty_state_percent": {"Ge 4p": 68, "Se 4p": 7, "Te 5p": 4, "Ge 4s": 3, "the rest": 17}}, "structure": {"cell": {"a": 11.43, "b": 5.817, "c": 5.823}, "sites": [["Ge", "2a", 0, 0.2087, 0], ["Ge", "2a", 0, 0.7597, 0.4687], ["Ge", "4b", 0.2452, 0.712, 0.9689], ["Te", "2a", 0, 0.2449, 0.5223], ["Se", "2a", 0, 0.7632, 0.0276], ["Se", "4b", 0.2495, 0.2698, 0.0242]], "relaxed_in": "r²SCAN+rVV10", "starting_structure": "a calculated one from the Alexandria database"}, "ground_state": {"method": "r²SCAN+rVV10", "program": "our DFT code", "energy_above_hull_meV_per_atom": 69, "magnetic_order": "none"}, "notes_on_the_results": {"notes": ["Part of Ge 4p lies far down, among the s bands, which pull its lower mark down to −12.0 eV, and can pull its centre too, which comes out at −4.17 eV, so neither is given as a value."]}, "run_times": {"this_property": ["Our DFT code, r²SCAN+rVV10 single point with density of states (16 atoms, 75 k-points, 500-point k-mesh for the density of states): 77 s on 16 vCPUs (AMD EPYC)."]}}